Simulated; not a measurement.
{"formula": "SrAg2InGe", "space_group": "Imm2", "property": "surface energy and work function", "of": {"face": "(0 1 1)", "terminations": ["Ag, with Ag at 0.68 Å and Ge at 1.60 Å beneath it as cut", "Sr, with In at 1.07 Å beneath it as cut"]}, "method": {"name": "r²SCAN on a slab", "program": "dft", "known_error": "In our r²SCAN tests, work functions were 0.2 eV too low on average and up to 0.7 (37 faces of 16 crystals), and five elements' mean surface energies within 21% of measurement; compounds' are untested."}, "notes": ["The surface stress is rough: in our test on one face of a metal, it went from 0.8 to 1.9 N/m with the mesh and the thickness.", "The cut breaks 14.5 Sr–Ag (3.42 to 3.44 Å), 10.9 Ag–In (2.80 to 3.16 Å), 7.3 Sr–Ge (3.38 Å), 3.6 Ag–Ge (2.70 Å) and 3.6 Sr–In (3.71 Å) bonds per nm², besides 3.6 Sr–Ag (3.96 Å) contacts, for the two new faces together.", "The slab's two sides differ, so its energy and stress are their means, and any pair of numbers is in the order of the terminations.", "The slab is bare and stoichiometric. A learned potential (PET-OMat) chose its cut and starting positions, from which r²SCAN relaxed it, with its middle held. A reconstruction may have been missed, and no other thickness was tried."], "values": {"mean_surface_energy_J_per_m2": 0.86, "work_function_eV": [4.01, 2.33], "mean_tensile_surface_stress_averaged_over_directions_N_per_m": -0.3, "outer_atoms_move_out_from_slab_middle_A": [{"Ag": -0.48}, {"Sr": -0.38}]}, "structure": {"cell": {"a": 4.342, "b": 4.557, "c": 11.819}, "sites": [["Sr", "2a", 0, 0, 0], ["Ag", "2a", 0, 0, 0.3858], ["Ag", "2b", 0, 0.5, 0.7259], ["In", "2b", 0, 0.5, 0.2476], ["Ge", "2a", 0, 0, 0.6033]], "relaxed_in": "r²SCAN", "starting_structure": "a calculated one from the Alexandria database", "slab": {"atoms": 20, "thickness_A": 17.0, "surface_cell": {"a": 4.34, "b": 6.7, "gamma": 71.1}}}, "ground_state": {"method": "r²SCAN", "program": "dft", "energy_above_hull_meV_per_atom": 21, "magnetic_order": "none"}, "notes_on_the_results": {"notes": ["Another cut of this face gives 0.9 J/m², as the mean of its two sides."]}, "run_times": {"this_property": ["The learned potential PET-OMat, first guess at the structure, which DFT may not use (5 atoms): 9 s on 4 vCPUs (Intel Xeon).", "The learned potential PET-OMat, screening and relaxations of candidate slabs, 3 runs (at most 112 atoms): from 27 s (1 face) to 2.8 min (12 faces) on 16 vCPUs, summing to 3.8 min.", "r²SCAN relaxation in a fixed cell, 6 runs (cell with vacuum): from 41 s (15 atoms, 72 k-points, 4 steps) to 3.6 min (50 atoms, 16 k-points, 6 steps) on 16 vCPUs (Intel Xeon), summing to 12 min.", "r²SCAN single point, 10 runs: from 14 s (5 atoms, 2,704 k-points) to 6.7 min (40 atoms, 63 k-points, cell with vacuum) on 16 vCPUs, summing to 18 min.", "r²SCAN single point, 2 runs (5 atoms): 2.1 min (1,656 k-points) and 2.2 min (1,716 k-points) on 4 vCPUs (Intel Xeon).", "Together these used 9.3 vCPU-hours.", "These runs were for 6 cuts of its faces together."]}}